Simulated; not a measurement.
{"material": "amorphous Si₀.₇Al₀.₃O₁.₃₅N₀.₃₄ on GaN", "family": "amorphous insulators on GaN and silicon carbide", "design": {"channel": "GaN", "host": "Si", "guest": "Al", "share": 0.3, "nitrogen": 0.2}, "what": "one periodic stack of amorphous Si₀.₇Al₀.₃O₁.₃₅N₀.₃₄ and GaN(0001), with two interfaces", "formula": "Al14Ga120H18N138O69Si33", "method": "Quenched from the melt with the learned potential PET-MAD, and partly relaxed in r²SCAN with the channel's inner planes held. The barriers use this stack's line-up, HSE06 edges for the channel, and dielectric-dependent PBE0 edges for the vibrating glass. The channel is two mirrored halves, whose backs are capped with hydrogen and face each other across a gap.", "check_against_measurements": {"summary": "Barriers for holes were compared with 18 photoemission values from three groups, mostly of simple oxides on GaN. A change of insulator within one group's values was 0.63 eV off, against 1.03 eV for predicting no change, but among the metal oxides alone it was hardly better than predicting no change. Barriers for electrons failed the same check (1.6 eV off, no better than no change), and oxynitrides, the interface's own dipole and the other properties are unchecked.", "properties": {"barrier for holes": {"bar": "missed, with an error in a change of 0.63 eV, where 0.5 was allowed and predicting no change gives 1.03", "least_change_taken_as_resolved": "0.65 eV"}}, "failed": {"barrier for electrons": "an error in a change of 1.63 eV, against a bar of 0.50 and 1.60 for predicting no change"}}, "known_limit": "Against 12 measured cases on GaN and SiC, ten of this method's conduction edges were within about 0.8 eV, as often high as low. MgO's was about 3 eV too low, and that of an oxide of Al and Ti 1.5 eV too high. So a change in the barrier for electrons between insulators was no better than predicting none.", "caveats": ["By our own rule, a cell is partly crystallised if its cations' strongest Bragg peak is over half a perfect crystal's. Glassy ones have 0.15 to 0.4 of it, and some lie between.", "The hybrid's gaps of these glasses can miss those of real films by about 2 eV either way. Silica's is 9.9 eV against a measured 8.9 (Afanas'ev and Stesmans, 2000), and MgO's barriers on GaN are 2.3 eV for holes and 0.1 for electrons, against a measured 1.2 and 2.8 (Supardan and colleagues, 2019)."], "against_photoemission": "This very pair wasn't compared. In the check's SiO₂ on GaN, the barrier for holes is within 0.1 eV of the median of 2 series of measurements (whose values span 1.2 eV). Nitrogen moves the valence edge, and this design may miss by another amount.", "quench_ps": 13.8, "partly_crystallised": false, "strongest_bragg_peak_of_the_cations": 0.195, "barriers_ev": {"electrons": 3.341, "holes": 0.767}, "r2scan_gap_at_one_k_point_ev": 1.307, "largest_force_left_ev_angstrom": 0.045, "structure_from_learned_potential": {"lattice_angstrom": [[9.567, 5.524, 0.0], [-9.567, 5.524, 0.0], [0.0, 0.0, 45.67]], "sites_fractional": [["Ga", 0.9986, 0.5004, 0.6124], ["Ga", 0.166, 0.8339, 0.6118], ["Ga", 0.9983, 0.0006, 0.6146], ["Ga", 0.1606, 0.3354, 0.615], ["Ga", 0.3331, 0.6727, 0.6146], ["Ga", 0.3309, 0.1648, 0.6113], ["Ga", 0.4937, 0.5027, 0.6165], ["Ga", 0.6553, 0.8294, 0.6161], ["Ga", 0.5118, 0.0083, 0.617], ["Ga", 0.6607, 0.3342, 0.6138], ["Ga", 0.829, 0.6678, 0.614], ["Ga", 0.8319, 0.1757, 0.6124], ["N", 0.1617, 0.666, 0.5994], ["N", 0.3378, 0.998, 0.6001], ["N", 0.1629, 0.1679, 0.6007], ["N", 0.3279, 0.5024, 0.6011], ["N", 0.4976, 0.8382, 0.5999], ["N", 0.4961, 0.3372, 0.6005], ["N", 0.6616, 0.6675, 0.6009], ["N", 0.8296, 0.0016, 0.6033], ["N", 0.6657, 0.1727, 0.5986], ["N", 0.831, 0.5, 0.6012], ["N", 0.9978, 0.8351, 0.6], ["N", 0.9996, 0.3379, 0.5982], ["Ga", 0.1665, 0.6662, 0.5569], ["Ga", 0.3354, 0.9993, 0.5574], ["Ga", 0.1657, 0.1671, 0.5575], ["Ga", 0.3328, 0.5004, 0.5582], ["Ga", 0.4997, 0.8346, 0.5578], ["Ga", 0.5001, 0.3349, 0.5575], ["Ga", 0.6651, 0.6666, 0.5581], ["Ga", 0.8322, 0.9995, 0.5584], ["Ga", 0.6656, 0.1668, 0.5569], ["Ga", 0.833, 0.4995, 0.5576], ["Ga", 0.9996, 0.8334, 0.5572], ["Ga", 0.0004, 0.3341, 0.5564], ["N", 0.0, 0.5, 0.5435], ["N", 0.1667, 0.8333, 0.5435], ["N", 0.0, 0.0, 0.5435], ["N", 0.1667, 0.3333, 0.5435], ["N", 0.3333, 0.6667, 0.5435], ["N", 0.3333, 0.1667, 0.5435], ["N", 0.5, 0.5, 0.5435], ["N", 0.6667, 0.8333, 0.5435], ["N", 0.5, 0.0, 0.5435], ["N", 0.6667, 0.3333, 0.5435], ["N", 0.8333, 0.6667, 0.5435], ["N", 0.8333, 0.1667, 0.5435], ["Ga", 0.0, 0.5, 0.5006], ["Ga", 0.1667, 0.8333, 0.5006], ["Ga", 0.0, 0.0, 0.5006], ["Ga", 0.1667, 0.3333, 0.5006], ["Ga", 0.3333, 0.6667, 0.5006], ["Ga", 0.3333, 0.1667, 0.5006], ["Ga", 0.5, 0.5, 0.5006], ["Ga", 0.6667, 0.8333, 0.5006], ["Ga", 0.5, 0.0, 0.5006], ["Ga", 0.6667, 0.3333, 0.5006], ["Ga", 0.8333, 0.6667, 0.5006], ["Ga", 0.8333, 0.1667, 0.5006], ["N", 0.1667, 0.6667, 0.4866], ["N", 0.3333, 1.0, 0.4866], ["N", 0.1667, 0.1667, 0.4866], ["N", 0.3333, 0.5, 0.4866], ["N", 0.5, 0.8333, 0.4866], ["N", 0.5, 0.3333, 0.4866], ["N", 0.6667, 0.6667, 0.4866], ["N", 0.8333, 1.0, 0.4866], ["N", 0.6667, 0.1667, 0.4866], ["N", 0.8333, 0.5, 0.4866], ["N", 0.0, 0.8333, 0.4866], ["N", 1.0, 0.3333, 0.4866], ["Ga", 0.1667, 0.6667, 0.4438], ["Ga", 0.3333, 1.0, 0.4438], ["Ga", 0.1667, 0.1667, 0.4438], ["Ga", 0.3333, 0.5, 0.4438], ["Ga", 0.5, 0.8333, 0.4438], ["Ga", 0.5, 0.3333, 0.4438], ["Ga", 0.6667, 0.6667, 0.4438], ["Ga", 0.8333, 1.0, 0.4438], ["Ga", 0.6667, 0.1667, 0.4438], ["Ga", 0.8333, 0.5, 0.4438], ["Ga", 0.0, 0.8333, 0.4438], ["Ga", 1.0, 0.3333, 0.4438], ["N", 0.0, 0.5, 0.4297], ["N", 0.1667, 0.8333, 0.4297], ["N", 0.0, 0.0, 0.4297], ["N", 0.1667, 0.3333, 0.4297], ["N", 0.3333, 0.6667, 0.4297], ["N", 0.3333, 0.1667, 0.4297], ["N", 0.5, 0.5, 0.4297], ["N", 0.6667, 0.8333, 0.4297], ["N", 0.5, 0.0, 0.4297], ["N", 0.6667, 0.3333, 0.4297], ["N", 0.8333, 0.6667, 0.4297], ["N", 0.8333, 0.1667, 0.4297], ["Ga", 0.0, 0.5, 0.3869], ["Ga", 0.1667, 0.8333, 0.3869], ["Ga", 0.0, 0.0, 0.3869], ["Ga", 0.1667, 0.3333, 0.3869], ["Ga", 0.3333, 0.6667, 0.3869], ["Ga", 0.3333, 0.1667, 0.3869], ["Ga", 0.5, 0.5, 0.3869], ["Ga", 0.6667, 0.8333, 0.3869], ["Ga", 0.5, 0.0, 0.3869], ["Ga", 0.6667, 0.3333, 0.3869], ["Ga", 0.8333, 0.6667, 0.3869], ["Ga", 0.8333, 0.1667, 0.3869], ["N", 0.1667, 0.6667, 0.3729], ["N", 0.3333, 1.0, 0.3729], ["N", 0.1667, 0.1667, 0.3729], ["N", 0.3333, 0.5, 0.3729], ["N", 0.5, 0.8333, 0.3729], ["N", 0.5, 0.3333, 0.3729], ["N", 0.6667, 0.6667, 0.3729], ["N", 0.8333, 1.0, 0.3729], ["N", 0.6667, 0.1667, 0.3729], ["N", 0.8333, 0.5, 0.3729], ["N", 0.0, 0.8333, 0.3729], ["N", 1.0, 0.3333, 0.3729], ["H", 0.3333, 1.0, 0.3505], ["H", 0.1667, 0.1667, 0.3505], ["H", 0.3333, 0.5, 0.3505], ["H", 0.5, 0.8333, 0.3505], ["H", 0.6667, 0.6667, 0.3505], ["H", 0.6667, 0.1667, 0.3505], ["H", 0.8333, 0.5, 0.3505], ["H", 0.0, 0.8333, 0.3505], ["H", 1.0, 0.3333, 0.3505], ["Ga", 0.0047, 0.4973, 0.9987], ["Ga", 0.1733, 0.8265, 0.9994], ["Ga", 0.0108, 0.001, 0.0017], ["Ga", 0.1786, 0.3426, 0.9987], ["Ga", 0.3493, 0.6739, 0.0036], ["Ga", 0.3385, 0.1617, 0.0005], ["Ga", 0.5067, 0.4999, 0.0052], ["Ga", 0.685, 0.8415, 1.0], ["Ga", 0.5098, 0.0013, 0.0021], ["Ga", 0.6656, 0.329, 0.9995], ["Ga", 0.8356, 0.6653, 0.0004], ["Ga", 0.8463, 0.1661, 0.9953], ["N", 0.1729, 0.6618, 0.0134], ["N", 0.3378, 0.9955, 0.0147], ["N", 0.1766, 0.1728, 0.0127], ["N", 0.342, 0.5037, 0.016], ["N", 0.5142, 0.8394, 0.0158], ["N", 0.5, 0.3294, 0.0158], ["N", 0.6733, 0.6687, 0.0151], ["N", 0.8496, 0.0086, 0.0149], ["N", 0.6794, 0.17, 0.0129], ["N", 0.8372, 0.4978, 0.0126], ["N", 0.005, 0.8296, 0.0138], ["N", 0.0084, 0.3355, 0.0125], ["Ga", 0.1666, 0.6657, 0.0568], ["Ga", 0.3338, 0.9992, 0.0572], ["Ga", 0.1682, 0.1683, 0.0565], ["Ga", 0.3334, 0.4997, 0.0581], ["Ga", 0.5025, 0.8348, 0.0578], ["Ga", 0.4997, 0.3319, 0.058], ["Ga", 0.6681, 0.6683, 0.0576], ["Ga", 0.8353, 0.0022, 0.0569], ["Ga", 0.6698, 0.1676, 0.0561], ["Ga", 0.8338, 0.4994, 0.0563], ["Ga", 0.0004, 0.8328, 0.0569], ["Ga", 0.0003, 0.3328, 0.0558], ["N", 0.0, 0.5, 0.0709], ["N", 0.1667, 0.8333, 0.0709], ["N", 0.0, 0.0, 0.0709], ["N", 0.1667, 0.3333, 0.0709], ["N", 0.3333, 0.6667, 0.0709], ["N", 0.3333, 0.1667, 0.0709], ["N", 0.5, 0.5, 0.0709], ["N", 0.6667, 0.8333, 0.0709], ["N", 0.5, 0.0, 0.0709], ["N", 0.6667, 0.3333, 0.0709], ["N", 0.8333, 0.6667, 0.0709], ["N", 0.8333, 0.1667, 0.0709], ["Ga", 0.0, 0.5, 0.1137], ["Ga", 0.1667, 0.8333, 0.1137], ["Ga", 0.0, 0.0, 0.1137], ["Ga", 0.1667, 0.3333, 0.1137], ["Ga", 0.3333, 0.6667, 0.1137], ["Ga", 0.3333, 0.1667, 0.1137], ["Ga", 0.5, 0.5, 0.1137], ["Ga", 0.6667, 0.8333, 0.1137], ["Ga", 0.5, 0.0, 0.1137], ["Ga", 0.6667, 0.3333, 0.1137], ["Ga", 0.8333, 0.6667, 0.1137], ["Ga", 0.8333, 0.1667, 0.1137], ["N", 0.1667, 0.6667, 0.1278], ["N", 0.3333, 1.0, 0.1278], ["N", 0.1667, 0.1667, 0.1278], ["N", 0.3333, 0.5, 0.1278], ["N", 0.5, 0.8333, 0.1278], ["N", 0.5, 0.3333, 0.1278], ["N", 0.6667, 0.6667, 0.1278], ["N", 0.8333, 1.0, 0.1278], ["N", 0.6667, 0.1667, 0.1278], ["N", 0.8333, 0.5, 0.1278], ["N", 0.0, 0.8333, 0.1278], ["N", 1.0, 0.3333, 0.1278], ["Ga", 0.1667, 0.6667, 0.1706], ["Ga", 0.3333, 1.0, 0.1706], ["Ga", 0.1667, 0.1667, 0.1706], ["Ga", 0.3333, 0.5, 0.1706], ["Ga", 0.5, 0.8333, 0.1706], ["Ga", 0.5, 0.3333, 0.1706], ["Ga", 0.6667, 0.6667, 0.1706], ["Ga", 0.8333, 1.0, 0.1706], ["Ga", 0.6667, 0.1667, 0.1706], ["Ga", 0.8333, 0.5, 0.1706], ["Ga", 0.0, 0.8333, 0.1706], ["Ga", 1.0, 0.3333, 0.1706], ["N", 0.0, 0.5, 0.1846], ["N", 0.1667, 0.8333, 0.1846], ["N", 0.0, 0.0, 0.1846], ["N", 0.1667, 0.3333, 0.1846], ["N", 0.3333, 0.6667, 0.1846], ["N", 0.3333, 0.1667, 0.1846], ["N", 0.5, 0.5, 0.1846], ["N", 0.6667, 0.8333, 0.1846], ["N", 0.5, 0.0, 0.1846], ["N", 0.6667, 0.3333, 0.1846], ["N", 0.8333, 0.6667, 0.1846], ["N", 0.8333, 0.1667, 0.1846], ["Ga", 0.0, 0.5, 0.2275], ["Ga", 0.1667, 0.8333, 0.2275], ["Ga", 0.0, 0.0, 0.2275], ["Ga", 0.1667, 0.3333, 0.2275], ["Ga", 0.3333, 0.6667, 0.2275], ["Ga", 0.3333, 0.1667, 0.2275], ["Ga", 0.5, 0.5, 0.2275], ["Ga", 0.6667, 0.8333, 0.2275], ["Ga", 0.5, 0.0, 0.2275], ["Ga", 0.6667, 0.3333, 0.2275], ["Ga", 0.8333, 0.6667, 0.2275], ["Ga", 0.8333, 0.1667, 0.2275], ["N", 0.1667, 0.6667, 0.2415], ["N", 0.3333, 1.0, 0.2415], ["N", 0.1667, 0.1667, 0.2415], ["N", 0.3333, 0.5, 0.2415], ["N", 0.5, 0.8333, 0.2415], ["N", 0.5, 0.3333, 0.2415], ["N", 0.6667, 0.6667, 0.2415], ["N", 0.8333, 1.0, 0.2415], ["N", 0.6667, 0.1667, 0.2415], ["N", 0.8333, 0.5, 0.2415], ["N", 0.0, 0.8333, 0.2415], ["N", 1.0, 0.3333, 0.2415], ["H", 0.3333, 1.0, 0.2638], ["H", 0.1667, 0.1667, 0.2638], ["H", 0.3333, 0.5, 0.2638], ["H", 0.5, 0.8333, 0.2638], ["H", 0.6667, 0.6667, 0.2638], ["H", 0.6667, 0.1667, 0.2638], ["H", 0.8333, 0.5, 0.2638], ["H", 0.0, 0.8333, 0.2638], ["H", 1.0, 0.3333, 0.2638], ["Si", 0.9116, 0.321, 0.9343], ["O", 0.1455, 0.8148, 0.6542], ["O", 0.782, 0.6232, 0.9597], ["N", 0.7166, 0.8773, 0.9605], ["Si", 0.0691, 0.8666, 0.8273], ["Al", 0.7331, 0.3899, 0.8923], ["Al", 0.5597, 0.8696, 0.9469], ["O", 0.4543, 0.4902, 0.655], ["O", 0.2019, 0.9169, 0.8054], ["Si", 0.3197, 0.1863, 0.7226], ["O", 0.1506, 0.6868, 0.7863], ["N", 0.7595, 0.3496, 0.7601], ["N", 0.5922, 0.0516, 0.6563], ["O", 0.494, 0.8867, 0.7026], ["O", 0.367, 0.0599, 0.8537], ["O", 0.8156, 0.6483, 0.6527], ["O", 0.2724, 0.5679, 0.7568], ["Si", 0.1666, 0.9661, 0.9459], ["Si", 0.8976, 0.9626, 0.6844], ["Si", 0.5072, 0.1097, 0.8722], ["O", 0.2401, 0.4126, 0.9609], ["O", 0.5845, 0.9017, 0.7978], ["O", 0.3224, 0.8952, 0.7538], ["O", 0.9327, 0.8341, 0.8085], ["O", 0.6494, 0.8056, 0.8604], ["N", 0.0487, 0.411, 0.7949], ["O", 0.386, 0.7268, 0.8728], ["O", 0.9773, 0.6711, 0.9163], ["O", 0.848, 0.2654, 0.6489], ["Al", 0.8405, 0.6995, 0.9216], ["N", 0.5985, 0.3188, 0.9607], ["O", 0.0949, 0.3074, 0.6526], ["O", 0.0225, 0.0838, 0.7028], ["O", 0.3129, 0.2648, 0.8627], ["Si", 0.0671, 0.2946, 0.8813], ["O", 0.0472, 0.5235, 0.6601], ["O", 0.0191, 0.5238, 0.7447], ["O", 0.0372, 0.1598, 0.7979], ["O", 0.5796, 0.883, 0.9102], ["O", 0.0045, 0.356, 0.9053], ["Al", 0.4076, 0.3055, 0.7828], ["N", 0.5771, 0.3871, 0.8007], ["N", 0.048, 0.831, 0.755], ["N", 0.6164, 0.2819, 0.8625], ["N", 0.4082, 0.3078, 0.6975], ["Si", 0.9036, 0.0951, 0.7755], ["O", 0.8464, 0.3143, 0.6951], ["N", 0.8954, 0.183, 0.9545], ["O", 0.5632, 0.001, 0.8636], ["O", 0.5983, 0.158, 0.8118], ["Si", 0.2737, 0.1264, 0.8422], ["O", 0.5166, 0.0001, 0.9608], ["O", 0.5924, 0.1966, 0.7025], ["O", 0.2597, 0.396, 0.8207], ["Si", 0.6385, 0.4753, 0.9479], ["O", 0.5114, 0.5087, 0.9604], ["N", 0.2924, 0.0345, 0.7037], ["N", 0.2294, 0.4417, 0.8772], ["O", 0.4148, 0.6935, 0.964], ["O", 0.4877, 0.1152, 0.9072], ["Si", 0.1341, 0.5484, 0.7716], ["O", 0.5974, 0.8001, 0.6545], ["Si", 0.6324, 0.3111, 0.8258], ["Si", 0.4745, 0.4781, 0.6895], ["O", 0.6849, 0.5147, 0.9133], ["Si", 0.4125, 0.5662, 0.7466], ["Al", 0.455, 0.1959, 0.6772], ["Al", 0.4969, 0.1396, 0.9439], ["O", 0.546, 0.7184, 0.7553], ["Al", 0.9044, 0.345, 0.7325], ["O", 0.8871, 0.8753, 0.9119], ["O", 0.8, 0.1448, 0.7942], ["O", 0.2021, 0.2182, 0.738], ["Si", 0.3323, 0.4146, 0.8528], ["Si", 0.6376, 0.6723, 0.842], ["N", 0.8193, 0.9139, 0.7707], ["Si", 0.2972, 0.5979, 0.8948], ["Si", 0.0681, 0.2202, 0.7227], ["N", 0.1064, 0.9964, 0.8513], ["O", 0.6392, 0.5567, 0.6981], ["O", 0.1676, 0.9855, 0.9119], ["Si", 0.9015, 0.806, 0.7738], ["O", 0.0042, 0.496, 0.9548], ["O", 0.1993, 0.732, 0.7027], ["N", 0.8116, 0.4474, 0.8162], ["Si", 0.7006, 0.2199, 0.672], ["Al", 0.0475, 0.9966, 0.8887], ["O", 0.4098, 0.5811, 0.9161], ["O", 0.0271, 0.7135, 0.8407], ["Si", 0.0897, 0.6585, 0.9356], ["Al", 0.8805, 0.9998, 0.9414], ["Si", 0.8747, 0.5782, 0.8442], ["O", 0.0758, 0.3548, 0.7042], ["O", 0.0348, 0.1465, 0.8961], ["Al", 0.9529, 0.6496, 0.739], ["O", 0.2048, 0.64, 0.9166], ["Al", 0.8614, 0.3367, 0.7936], ["Al", 0.3437, 0.8912, 0.7161], ["O", 0.0076, 0.9735, 0.6565], ["O", 0.0374, 0.9948, 0.9602], ["Si", 0.5476, 0.8565, 0.876], ["O", 0.3158, 0.1176, 0.6503], ["O", 0.3123, 0.708, 0.6527], ["N", 0.806, 0.6286, 0.7655], ["N", 0.1524, 0.8084, 0.9581], ["Si", 0.7315, 0.4729, 0.7816], ["O", 0.4287, 0.2096, 0.751], ["O", 0.4063, 0.5458, 0.7114], ["O", 0.4918, 0.5375, 0.8524], ["Si", 0.6234, 0.0584, 0.7897], ["Si", 0.6435, 0.8077, 0.7819], ["Si", 0.5997, 0.9204, 0.6755], ["O", 0.8953, 0.6067, 0.7038], ["Al", 0.5914, 0.2126, 0.7416], ["Si", 0.7963, 0.6514, 0.687], ["O", 0.3071, 0.1852, 0.8094], ["Si", 0.1769, 0.69, 0.6691], ["O", 0.3191, 0.0965, 0.9598], ["O", 0.7751, 0.0021, 0.6837], ["O", 0.8468, 0.8121, 0.698], ["Si", 0.092, 0.3097, 0.8151], ["Si", 0.9991, 0.3547, 0.6712], ["N", 0.9426, 0.204, 0.7463], ["O", 0.6263, 0.3029, 0.6549], ["Al", 0.1758, 0.9807, 0.6705], ["O", 0.7722, 0.3144, 0.922], ["O", 0.0102, 0.2666, 0.8472], ["O", 0.7595, 0.6331, 0.8493], ["O", 0.4167, 0.4454, 0.7645], ["O", 0.5906, 0.0689, 0.7566], ["O", 0.6364, 0.7027, 0.8076], ["Si", 0.188, 0.8425, 0.7738], ["O", 0.8789, 0.4998, 0.8727], ["Si", 0.384, 0.5415, 0.9497]]}, "structure_after_r2scan": {"lattice_angstrom": [[9.567, 5.524, 0.0], [-9.567, 5.524, 0.0], [0.0, 0.0, 45.67]], "sites_fractional": [["Ga", 0.9976, 0.4989, 0.6131], ["Ga", 0.1649, 0.8322, 0.612], ["Ga", 0.9964, 0.9986, 0.6146], ["Ga", 0.1596, 0.3339, 0.6154], ["Ga", 0.3316, 0.6708, 0.6144], ["Ga", 0.3296, 0.1633, 0.6119], ["Ga", 0.4918, 0.5008, 0.617], ["Ga", 0.6539, 0.8277, 0.6161], ["Ga", 0.5108, 0.0062, 0.6169], ["Ga", 0.6594, 0.3324, 0.6143], ["Ga", 0.8281, 0.6664, 0.6142], ["Ga", 0.8306, 0.1744, 0.6125], ["N", 0.1603, 0.6646, 0.5994], ["N", 0.3364, 0.9968, 0.6001], ["N", 0.1617, 0.1666, 0.6009], ["N", 0.3267, 0.5008, 0.6011], ["N", 0.4963, 0.8363, 0.5998], ["N", 0.495, 0.3356, 0.6008], ["N", 0.6601, 0.6655, 0.601], ["N", 0.8281, 0.0004, 0.6031], ["N", 0.6647, 0.1718, 0.5986], ["N", 0.8298, 0.4984, 0.6013], ["N", 0.9968, 0.8335, 0.6], ["N", 0.9985, 0.3367, 0.5983], ["Ga", 0.1662, 0.666, 0.5571], ["Ga", 0.3352, 0.9992, 0.5576], ["Ga", 0.1657, 0.1672, 0.5578], ["Ga", 0.3325, 0.5001, 0.5584], ["Ga", 0.4995, 0.8344, 0.5578], ["Ga", 0.4999, 0.3347, 0.5579], ["Ga", 0.6648, 0.6663, 0.5583], ["Ga", 0.8319, 0.9994, 0.5585], ["Ga", 0.6655, 0.1669, 0.557], ["Ga", 0.8329, 0.4993, 0.5579], ["Ga", 0.9994, 0.8332, 0.5574], ["Ga", 0.0005, 0.3342, 0.5567], ["N", 0.0, 0.5, 0.5435], ["N", 0.1667, 0.8333, 0.5435], ["N", 0.0, 0.0, 0.5435], ["N", 0.1667, 0.3333, 0.5435], ["N", 0.3333, 0.6667, 0.5435], ["N", 0.3333, 0.1667, 0.5435], ["N", 0.5, 0.5, 0.5435], ["N", 0.6667, 0.8333, 0.5435], ["N", 0.5, 0.0, 0.5435], ["N", 0.6667, 0.3333, 0.5435], ["N", 0.8333, 0.6667, 0.5435], ["N", 0.8333, 0.1667, 0.5435], ["Ga", 0.0, 0.5, 0.5006], ["Ga", 0.1667, 0.8333, 0.5006], ["Ga", 0.0, 0.0, 0.5006], ["Ga", 0.1667, 0.3333, 0.5006], ["Ga", 0.3333, 0.6667, 0.5006], ["Ga", 0.3333, 0.1667, 0.5006], ["Ga", 0.5, 0.5, 0.5006], ["Ga", 0.6667, 0.8333, 0.5006], ["Ga", 0.5, 0.0, 0.5006], ["Ga", 0.6667, 0.3333, 0.5006], ["Ga", 0.8333, 0.6667, 0.5006], ["Ga", 0.8333, 0.1667, 0.5006], ["N", 0.1667, 0.6667, 0.4866], ["N", 0.3333, 1.0, 0.4866], ["N", 0.1667, 0.1667, 0.4866], ["N", 0.3333, 0.5, 0.4866], ["N", 0.5, 0.8333, 0.4866], ["N", 0.5, 0.3333, 0.4866], ["N", 0.6667, 0.6667, 0.4866], ["N", 0.8333, 1.0, 0.4866], ["N", 0.6667, 0.1667, 0.4866], ["N", 0.8333, 0.5, 0.4866], ["N", 0.0, 0.8333, 0.4866], ["N", 1.0, 0.3333, 0.4866], ["Ga", 0.1667, 0.6667, 0.4438], ["Ga", 0.3333, 1.0, 0.4438], ["Ga", 0.1667, 0.1667, 0.4438], ["Ga", 0.3333, 0.5, 0.4438], ["Ga", 0.5, 0.8333, 0.4438], ["Ga", 0.5, 0.3333, 0.4438], ["Ga", 0.6667, 0.6667, 0.4438], ["Ga", 0.8333, 1.0, 0.4438], ["Ga", 0.6667, 0.1667, 0.4438], ["Ga", 0.8333, 0.5, 0.4438], ["Ga", 0.0, 0.8333, 0.4438], ["Ga", 1.0, 0.3333, 0.4438], ["N", 0.0, 0.5, 0.4297], ["N", 0.1667, 0.8333, 0.4297], ["N", 0.0, 0.0, 0.4297], ["N", 0.1667, 0.3333, 0.4297], ["N", 0.3333, 0.6667, 0.4297], ["N", 0.3333, 0.1667, 0.4297], ["N", 0.5, 0.5, 0.4297], ["N", 0.6667, 0.8333, 0.4297], ["N", 0.5, 0.0, 0.4297], ["N", 0.6667, 0.3333, 0.4297], ["N", 0.8333, 0.6667, 0.4297], ["N", 0.8333, 0.1667, 0.4297], ["Ga", 0.0, 0.5, 0.3869], ["Ga", 0.1667, 0.8333, 0.3869], ["Ga", 0.0, 0.0, 0.3869], ["Ga", 0.1667, 0.3333, 0.3869], ["Ga", 0.3333, 0.6667, 0.3869], ["Ga", 0.3333, 0.1667, 0.3869], ["Ga", 0.5, 0.5, 0.3869], ["Ga", 0.6667, 0.8333, 0.3869], ["Ga", 0.5, 0.0, 0.3869], ["Ga", 0.6667, 0.3333, 0.3869], ["Ga", 0.8333, 0.6667, 0.3869], ["Ga", 0.8333, 0.1667, 0.3869], ["N", 0.1667, 0.6667, 0.3729], ["N", 0.3333, 1.0, 0.3729], ["N", 0.1667, 0.1667, 0.3729], ["N", 0.3333, 0.5, 0.3729], ["N", 0.5, 0.8333, 0.3729], ["N", 0.5, 0.3333, 0.3729], ["N", 0.6667, 0.6667, 0.3729], ["N", 0.8333, 1.0, 0.3729], ["N", 0.6667, 0.1667, 0.3729], ["N", 0.8333, 0.5, 0.3729], ["N", 0.0, 0.8333, 0.3729], ["N", 1.0, 0.3333, 0.3729], ["H", 0.3333, 1.0, 0.3505], ["H", 0.1667, 0.1667, 0.3505], ["H", 0.3333, 0.5, 0.3505], ["H", 0.5, 0.8333, 0.3505], ["H", 0.6667, 0.6667, 0.3505], ["H", 0.6667, 0.1667, 0.3505], ["H", 0.8333, 0.5, 0.3505], ["H", 0.0, 0.8333, 0.3505], ["H", 1.0, 0.3333, 0.3505], ["Ga", 0.0019, 0.4963, 0.9982], ["Ga", 0.17, 0.8256, 0.9988], ["Ga", 0.0076, 0.0004, 0.0011], ["Ga", 0.1753, 0.3416, 0.9986], ["Ga", 0.3468, 0.6732, 0.0032], ["Ga", 0.3359, 0.1615, 0.9999], ["Ga", 0.5038, 0.4997, 0.0048], ["Ga", 0.6833, 0.8417, 0.999], ["Ga", 0.5067, 0.0001, 0.0018], ["Ga", 0.6619, 0.3277, 0.9992], ["Ga", 0.8326, 0.6641, 0.9999], ["Ga", 0.8434, 0.1654, 0.9951], ["N", 0.1705, 0.6612, 0.0131], ["N", 0.3349, 0.995, 0.0144], ["N", 0.1741, 0.1719, 0.0126], ["N", 0.3397, 0.5033, 0.0159], ["N", 0.5121, 0.8386, 0.0155], ["N", 0.4972, 0.3295, 0.0157], ["N", 0.6711, 0.6683, 0.0148], ["N", 0.8472, 0.0079, 0.0148], ["N", 0.676, 0.1691, 0.0128], ["N", 0.8348, 0.4969, 0.0124], ["N", 0.0023, 0.829, 0.0135], ["N", 0.0059, 0.335, 0.0126], ["Ga", 0.1663, 0.6657, 0.0566], ["Ga", 0.3334, 0.9991, 0.0569], ["Ga", 0.1679, 0.1681, 0.0563], ["Ga", 0.3332, 0.4998, 0.058], ["Ga", 0.5025, 0.8348, 0.0575], ["Ga", 0.4994, 0.332, 0.0578], ["Ga", 0.668, 0.6684, 0.0573], ["Ga", 0.835, 0.0021, 0.0567], ["Ga", 0.6693, 0.1675, 0.056], ["Ga", 0.8335, 0.4993, 0.0561], ["Ga", 1.0, 0.8327, 0.0566], ["Ga", 0.0, 0.3328, 0.0557], ["N", 0.0, 0.5, 0.0709], ["N", 0.1667, 0.8333, 0.0709], ["N", 0.0, 0.0, 0.0709], ["N", 0.1667, 0.3333, 0.0709], ["N", 0.3333, 0.6667, 0.0709], ["N", 0.3333, 0.1667, 0.0709], ["N", 0.5, 0.5, 0.0709], ["N", 0.6667, 0.8333, 0.0709], ["N", 0.5, 0.0, 0.0709], ["N", 0.6667, 0.3333, 0.0709], ["N", 0.8333, 0.6667, 0.0709], ["N", 0.8333, 0.1667, 0.0709], ["Ga", 0.0, 0.5, 0.1137], ["Ga", 0.1667, 0.8333, 0.1137], ["Ga", 0.0, 0.0, 0.1137], ["Ga", 0.1667, 0.3333, 0.1137], ["Ga", 0.3333, 0.6667, 0.1137], ["Ga", 0.3333, 0.1667, 0.1137], ["Ga", 0.5, 0.5, 0.1137], ["Ga", 0.6667, 0.8333, 0.1137], ["Ga", 0.5, 0.0, 0.1137], ["Ga", 0.6667, 0.3333, 0.1137], ["Ga", 0.8333, 0.6667, 0.1137], ["Ga", 0.8333, 0.1667, 0.1137], ["N", 0.1667, 0.6667, 0.1278], ["N", 0.3333, 1.0, 0.1278], ["N", 0.1667, 0.1667, 0.1278], ["N", 0.3333, 0.5, 0.1278], ["N", 0.5, 0.8333, 0.1278], ["N", 0.5, 0.3333, 0.1278], ["N", 0.6667, 0.6667, 0.1278], ["N", 0.8333, 1.0, 0.1278], ["N", 0.6667, 0.1667, 0.1278], ["N", 0.8333, 0.5, 0.1278], ["N", 0.0, 0.8333, 0.1278], ["N", 1.0, 0.3333, 0.1278], ["Ga", 0.1667, 0.6667, 0.1706], ["Ga", 0.3333, 1.0, 0.1706], ["Ga", 0.1667, 0.1667, 0.1706], ["Ga", 0.3333, 0.5, 0.1706], ["Ga", 0.5, 0.8333, 0.1706], ["Ga", 0.5, 0.3333, 0.1706], ["Ga", 0.6667, 0.6667, 0.1706], ["Ga", 0.8333, 1.0, 0.1706], ["Ga", 0.6667, 0.1667, 0.1706], ["Ga", 0.8333, 0.5, 0.1706], ["Ga", 0.0, 0.8333, 0.1706], ["Ga", 1.0, 0.3333, 0.1706], ["N", 0.0, 0.5, 0.1846], ["N", 0.1667, 0.8333, 0.1846], ["N", 0.0, 0.0, 0.1846], ["N", 0.1667, 0.3333, 0.1846], ["N", 0.3333, 0.6667, 0.1846], ["N", 0.3333, 0.1667, 0.1846], ["N", 0.5, 0.5, 0.1846], ["N", 0.6667, 0.8333, 0.1846], ["N", 0.5, 0.0, 0.1846], ["N", 0.6667, 0.3333, 0.1846], ["N", 0.8333, 0.6667, 0.1846], ["N", 0.8333, 0.1667, 0.1846], ["Ga", 0.0, 0.5, 0.2275], ["Ga", 0.1667, 0.8333, 0.2275], ["Ga", 0.0, 0.0, 0.2275], ["Ga", 0.1667, 0.3333, 0.2275], ["Ga", 0.3333, 0.6667, 0.2275], ["Ga", 0.3333, 0.1667, 0.2275], ["Ga", 0.5, 0.5, 0.2275], ["Ga", 0.6667, 0.8333, 0.2275], ["Ga", 0.5, 0.0, 0.2275], ["Ga", 0.6667, 0.3333, 0.2275], ["Ga", 0.8333, 0.6667, 0.2275], ["Ga", 0.8333, 0.1667, 0.2275], ["N", 0.1667, 0.6667, 0.2415], ["N", 0.3333, 1.0, 0.2415], ["N", 0.1667, 0.1667, 0.2415], ["N", 0.3333, 0.5, 0.2415], ["N", 0.5, 0.8333, 0.2415], ["N", 0.5, 0.3333, 0.2415], ["N", 0.6667, 0.6667, 0.2415], ["N", 0.8333, 1.0, 0.2415], ["N", 0.6667, 0.1667, 0.2415], ["N", 0.8333, 0.5, 0.2415], ["N", 0.0, 0.8333, 0.2415], ["N", 1.0, 0.3333, 0.2415], ["H", 0.3333, 1.0, 0.2638], ["H", 0.1667, 0.1667, 0.2638], ["H", 0.3333, 0.5, 0.2638], ["H", 0.5, 0.8333, 0.2638], ["H", 0.6667, 0.6667, 0.2638], ["H", 0.6667, 0.1667, 0.2638], ["H", 0.8333, 0.5, 0.2638], ["H", 0.0, 0.8333, 0.2638], ["H", 1.0, 0.3333, 0.2638], ["Si", 0.9021, 0.3174, 0.9342], ["O", 0.1422, 0.8106, 0.6542], ["O", 0.774, 0.6177, 0.9595], ["N", 0.7137, 0.8783, 0.9596], ["Si", 0.0561, 0.8549, 0.8278], ["Al", 0.7198, 0.38, 0.8922], ["Al", 0.5545, 0.8675, 0.9465], ["O", 0.4431, 0.4795, 0.655], ["O", 0.1887, 0.9057, 0.8058], ["Si", 0.3137, 0.1789, 0.723], ["O", 0.1425, 0.6767, 0.7869], ["N", 0.7519, 0.3395, 0.7603], ["N", 0.5898, 0.0461, 0.656], ["O", 0.4872, 0.8804, 0.7024], ["O", 0.3537, 0.0478, 0.854], ["O", 0.812, 0.6449, 0.6528], ["O", 0.2608, 0.5558, 0.7568], ["Si", 0.159, 0.9631, 0.9454], ["Si", 0.8936, 0.9578, 0.6841], ["Si", 0.4946, 0.0983, 0.8723], ["O", 0.2328, 0.4106, 0.9608], ["O", 0.5717, 0.889, 0.7981], ["O", 0.3115, 0.8847, 0.7543], ["O", 0.919, 0.819, 0.8089], ["O", 0.636, 0.7934, 0.8605], ["N", 0.0371, 0.3983, 0.7949], ["O", 0.3725, 0.7146, 0.8718], ["O", 0.9684, 0.6668, 0.9157], ["O", 0.8443, 0.2608, 0.6491], ["Al", 0.8302, 0.6926, 0.9211], ["N", 0.5883, 0.3133, 0.9607], ["O", 0.0922, 0.3067, 0.6528], ["O", 0.0209, 0.0838, 0.7009], ["O", 0.2986, 0.2521, 0.8634], ["Si", 0.0534, 0.2838, 0.8816], ["O", 0.0427, 0.5198, 0.6598], ["O", 0.0106, 0.5148, 0.745], ["O", 0.026, 0.1478, 0.7978], ["O", 0.5637, 0.8698, 0.9099], ["O", 0.9908, 0.3484, 0.9048], ["Al", 0.3974, 0.294, 0.7833], ["N", 0.5669, 0.3744, 0.8006], ["N", 0.0366, 0.8184, 0.7554], ["N", 0.6045, 0.2699, 0.8625], ["N", 0.4034, 0.3009, 0.6979], ["Si", 0.8923, 0.0821, 0.7755], ["O", 0.8419, 0.3092, 0.6953], ["N", 0.8898, 0.1818, 0.9544], ["O", 0.5505, 0.9896, 0.8634], ["O", 0.5876, 0.146, 0.8121], ["Si", 0.2605, 0.1147, 0.8425], ["O", 0.5104, 0.997, 0.9606], ["O", 0.5878, 0.1891, 0.7027], ["O", 0.2473, 0.3842, 0.8211], ["Si", 0.6298, 0.4703, 0.9479], ["O", 0.5045, 0.5064, 0.9603], ["N", 0.2885, 0.0281, 0.7038], ["N", 0.2161, 0.4301, 0.8774], ["O", 0.41, 0.6913, 0.9636], ["O", 0.4759, 0.1047, 0.9072], ["Si", 0.1241, 0.5379, 0.7722], ["O", 0.5926, 0.7946, 0.6541], ["Si", 0.6223, 0.2998, 0.826], ["Si", 0.4664, 0.4704, 0.6897], ["O", 0.6738, 0.5084, 0.9131], ["Si", 0.4013, 0.5542, 0.7471], ["Al", 0.4494, 0.1877, 0.6779], ["Al", 0.488, 0.1341, 0.9437], ["O", 0.5348, 0.7058, 0.7557], ["Al", 0.8975, 0.3352, 0.7331], ["O", 0.8775, 0.8673, 0.9115], ["O", 0.7891, 0.1326, 0.794], ["O", 0.1931, 0.2067, 0.7381], ["Si", 0.3192, 0.402, 0.8532], ["Si", 0.6243, 0.6592, 0.8424], ["N", 0.8065, 0.9007, 0.771], ["Si", 0.2846, 0.5878, 0.8943], ["Si", 0.061, 0.2124, 0.7229], ["N", 0.0923, 0.9866, 0.8512], ["O", 0.6321, 0.5559, 0.6971], ["O", 0.1602, 0.9842, 0.9115], ["Si", 0.8894, 0.793, 0.7741], ["O", 0.996, 0.4931, 0.9546], ["O", 0.1944, 0.725, 0.7027], ["N", 0.802, 0.4373, 0.8165], ["Si", 0.6961, 0.2139, 0.6724], ["Al", 0.0357, 0.9878, 0.8885], ["O", 0.3988, 0.5729, 0.9156], ["O", 0.0154, 0.7033, 0.8417], ["Si", 0.0813, 0.6549, 0.935], ["Al", 0.8772, 0.0015, 0.94], ["Si", 0.8629, 0.5675, 0.8447], ["O", 0.0693, 0.3485, 0.7049], ["O", 0.0162, 0.1344, 0.8975], ["Al", 0.9411, 0.6371, 0.7397], ["O", 0.1939, 0.6324, 0.916], ["Al", 0.8501, 0.3242, 0.7939], ["Al", 0.337, 0.883, 0.7168], ["O", 0.002, 0.9667, 0.6559], ["O", 0.0312, 0.9928, 0.9598], ["Si", 0.5337, 0.8443, 0.8757], ["O", 0.3113, 0.1117, 0.6505], ["O", 0.3074, 0.7027, 0.6524], ["N", 0.7934, 0.6158, 0.7654], ["N", 0.1452, 0.8052, 0.9574], ["Si", 0.7215, 0.4616, 0.782], ["O", 0.4219, 0.2005, 0.7513], ["O", 0.3967, 0.5358, 0.7117], ["O", 0.479, 0.5237, 0.8527], ["Si", 0.6126, 0.0461, 0.79], ["Si", 0.6318, 0.7953, 0.7824], ["Si", 0.5939, 0.9138, 0.6755], ["O", 0.886, 0.5977, 0.7042], ["Al", 0.5839, 0.2022, 0.742], ["Si", 0.7913, 0.6471, 0.6872], ["O", 0.2951, 0.1742, 0.8097], ["Si", 0.1732, 0.6856, 0.6692], ["O", 0.3112, 0.0925, 0.9595], ["O", 0.769, 0.9942, 0.6838], ["O", 0.8463, 0.8089, 0.6982], ["Si", 0.08, 0.2967, 0.8152], ["Si", 0.9946, 0.3506, 0.6718], ["N", 0.9308, 0.189, 0.7457], ["O", 0.6213, 0.2961, 0.655], ["Al", 0.1711, 0.9755, 0.671], ["O", 0.7613, 0.3092, 0.9225], ["O", 0.9984, 0.2519, 0.8475], ["O", 0.7472, 0.6219, 0.8499], ["O", 0.4035, 0.4316, 0.7646], ["O", 0.5808, 0.057, 0.7567], ["O", 0.6226, 0.6885, 0.808], ["Si", 0.1768, 0.8312, 0.7743], ["O", 0.8666, 0.4891, 0.8733], ["Si", 0.3766, 0.5387, 0.9493]]}, "definitions": "The barrier for holes is the channel's valence edge less the insulator's, and that for electrons is the insulator's conduction edge less the channel's. By our own rule, the glass's valence edge passes over one filled level for every 20 anions, which in oxides usually puts it 0.2 to 0.7 eV under the highest, and with nitrogen can put it further. Its conduction edge passes over up to as many empty levels that are spread over fewer than ten atoms.", "run_times": ["r²SCAN and HSE06 on the channel's crystal (4 atoms): 11 s on 16 vCPUs (Intel Xeon).", "melt, quench and vibrations of the glass with PET-MAD, 6 runs (118 atoms): 1,729 to 2,228 s each on 4 vCPUs (AMD EPYC).", "r²SCAN relaxation of the glass in the DFT code, 6 runs (118 atoms): 76 to 259 s each on 16 vCPUs (AMD EPYC, Intel Xeon).", "levels of the glass in the DFT code, once with HSE06 and twice with dielectric-dependent PBE0, 6 runs (118 atoms): 146 to 494 s each on 16 vCPUs (AMD EPYC, Intel Xeon).", "melt and quench of the insulator on the channel with PET-MAD, 10 runs (302 atoms): 1,035 to 1,381 s each on 16 vCPUs (AMD EPYC, Intel Xeon).", "r²SCAN relaxation of the stack in the DFT code, 10 runs (392 atoms): 375 to 962 s each on 16 vCPUs (AMD EPYC, Intel Xeon)."]}